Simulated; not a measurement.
{"formula": "C14H7Cl2FN2O3", "space_group": "P-1", "property": "orbital make-up of the electronic states", "method": {"name": "r²SCAN+rVV10, with Löwdin's projections of the states", "program": "our DFT code", "known_error": "In our tests on 61 crystals, our DFT code and VASP agreed within 0.05 eV on a centre and 1 point on a share nine times in ten, but another choice of orbitals often changes a share by 10 to 60% of itself, and typically moves a centre by 0.1 eV, or by 0.3 for an early metal's d and 0.7 for a metal's p."}, "notes": ["Our DFT code projects the states on free atoms' orbitals, made orthogonal by Löwdin's method, and our own script averages over energy, so counts and shares are approximate.", "A shell's centre is the mean energy of the middle 80% of its filled states, over all its element's atoms, and its marks are the means around their 10% and 90% points. Its count includes its share of the bonds, so a formally empty shell has one too.", "Energies are from the valence-band top, and states are counted down to −12 eV. A shell may have gaps between its marks, so its centre is a mean and needn't be a level. Weight in a distant band can pull a mark far out, and the centre too.", "The shares of the highest filled and the lowest empty state are means over any states that are degenerate with them. Those within 0.3 eV can differ, since a flatter band nearby can outweigh that state.", "The rest of the states lies in shells that aren't named, such as most elements' outer s, or in no orbital, as between the atoms.", "The remaining notes are on the crystal's structure and ground state.", "In a crystal of molecules, the gap in r²SCAN+rVV10 was typically 35 to 45% narrower than by G₀W₀ in our tests."], "caution": "Some of these results are doubtful; see the notes after them.", "values": {"filled_shells": {"C 2p": {"electrons_per_atom": 2.5, "centre_eV": -5.58, "lower_mark_eV": -9.8, "upper_mark_eV": -1.3}, "H 1s": {"electrons_per_atom": 0.7, "centre_eV": -6.07, "lower_mark_eV": -9.9, "upper_mark_eV": -2.8}, "O 2p": {"electrons_per_atom": 4.5, "centre_eV": -4.01, "lower_mark_eV": -7.8, "upper_mark_eV": -0.7}, "N 2p": {"electrons_per_atom": 3.4, "centre_eV": -4.83, "lower_mark_eV": -10.5, "upper_mark_eV": -1.0}, "Cl 3p": {"electrons_per_atom": 5.0, "centre_eV": -3.23, "lower_mark_eV": -6.6, "upper_mark_eV": -1.4}, "F 2p": {"electrons_per_atom": 5.2, "centre_eV": -6.33, "lower_mark_eV": -9.4, "upper_mark_eV": -3.6}}, "shares_within_0.3_eV_of_the_valence_band_top_percent": {"C 2p": 55, "O 2p": 23, "N 2p": 12, "Cl 3p": 3, "F 2p": 3, "H 1s": 2, "the rest": 2}, "shares_within_0.3_eV_of_the_conduction_band_bottom_percent": {"C 2p": 74, "O 2p": 19, "N 2p": 2, "F 2p": 1, "the rest": 4}, "shares_of_the_highest_filled_state_percent": {"C 2p": 55, "O 2p": 22, "N 2p": 11, "Cl 3p": 5, "F 2p": 4, "H 1s": 1, "the rest": 2}, "shares_of_the_lowest_empty_state_percent": {"C 2p": 74, "O 2p": 20, "N 2p": 1, "the rest": 4}}, "structure": {"cell": {"a": 8.467, "b": 9.208, "c": 9.7, "alpha": 65.64, "beta": 76.98, "gamma": 70.14}, "sites": [["C", "2i", -0.0015, 0.4234, 0.3786], ["C", "2i", 0.0528, 0.7151, 0.5162], ["C", "2i", 0.0736, 0.1429, 0.5733], ["C", "2i", 0.1006, 0.4447, 0.7268], ["C", "2i", 0.2192, 0.7147, 0.518], ["C", "2i", 0.2586, 0.4533, 0.7343], ["C", "2i", 0.2491, 0.0361, 0.1395], ["C", "2i", 0.2342, 0.9528, 0.9517], ["C", "2i", 0.2774, 0.8746, 0.2483], ["C", "2i", 0.2607, 0.7891, 0.0517], ["C", "2i", 0.3145, 0.5892, 0.6341], ["C", "2i", 0.2841, 0.7492, 0.2012], ["C", "2i", 0.437, 0.8548, 0.4373], ["C", "2i", 0.4615, 0.7705, 0.604], ["H", "2i", 0.0546, 0.3408, 0.8064], ["H", "2i", 0.1967, 0.1649, 0.5632], ["H", "2i", 0.2161, 0.9872, 0.8343], ["H", "2i", 0.3379, 0.3548, 0.8196], ["H", "2i", 0.3087, 0.6221, 0.2802], ["H", "2i", 0.3588, 0.8282, 0.6725], ["H", "2i", 0.4182, 0.2278, 0.3766], ["O", "2i", 0.0526, 0.0067, 0.6517], ["O", "2i", 0.4661, 0.6, 0.6479], ["O", "2i", 0.4693, 0.071, 0.6592], ["N", "2i", 0.2299, 0.0725, -0.0032], ["N", "2i", 0.2988, 0.831, 0.4034], ["Cl", "2i", 0.2315, 0.2031, 0.1861], ["Cl", "2i", 0.2657, 0.6364, -0.0103], ["F", "2i", 0.1575, 0.4256, 0.3777]], "relaxed_in": "r²SCAN+rVV10", "starting_structure": "a measured one from the Crystallography Open Database"}, "ground_state": {"method": "r²SCAN+rVV10", "program": "our DFT code", "energy_above_hull_meV_per_atom": 345, "magnetic_order": "none"}, "notes_on_the_results": {"notes": ["What a shell has below the lowest energy that is counted, as in the 2s bands of N, O and F, is left out, so its count can be short. That limit may run through a band here, so the marks and centres of N 2p may depend on it.", "The remaining notes are on the crystal's structure and ground state.", "The crystal's relaxation moved far from the starting structure.", "Its volume ends 6% smaller than in the measured structure from which it began. The calculation leaves out thermal and zero-point expansion."]}, "run_times": {"this_property": ["Our DFT code, r²SCAN+rVV10 single point with density of states (58 atoms, 36 k-points, 7×7×7 k-mesh for the density of states): 2.2 min on 16 vCPUs (AMD EPYC)."]}}